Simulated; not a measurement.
{"formula": "HfZrO4", "space_group": "Cmmm", "property": "point defect", "of": {"defect": "interstitial H"}, "method": {"name": "HSE06 supercell at one k-point, with the atoms relaxed from where r²SCAN left them after a search in PBEsol, and corrected for its size, with r²SCAN's changes of energy in a larger supercell of 144 atoms", "program": "VASP 6.6.1, with our DFT code for the band gap and the permittivities, and pydefect 0.10.1 for the correction", "known_error": "Hydrogen's levels were 0.09 eV from measured ones on average in eight semiconductors, though in wide gaps it came out deep where a shallow state is also seen; those tests had no larger supercell and no relaxation in the hybrid."}, "notes": ["Charges from +1 to −3 were calculated, in a supercell of 72 atoms whose images lie 9.7 Å apart. There, at one mean-value k-point, away from Γ, VASP relaxed 26 defect structures with PBEsol, and then, with r²SCAN, the best at each charge that the defect held. A relaxation stops, often at its first step in the second functional, once it is predicted to gain under 4 meV more in the first or 8 meV in the second, and that gain is counted. One that runs out of steps may have up to 50 meV left. The size correction (after Kumagai and Oba) uses a static permittivity of 27 to 32 by axis.", "The study in r²SCAN has these doubts. A charge more negative than −1 would be unusual for this defect, and isn't counted. Its last electrons may be trapped on the host's atoms beside it. Whether a charge more negative than −1 is stable isn't known, since that turns on an energy that this method can't give. The hybrid started only from its structures, so a level beside a charge of −2 isn't settled here either.", "Only its likeliest places were calculated, so a lower one may have been missed. Only the nearest neighbours are listed, so longer bonds may be left out.", "The remaining notes are on the crystal's structure and ground state.", "The gap in r²SCAN is typically 20 to 30% too narrow, by our tests."], "caution": "Some of these results are doubtful; see the notes after them.", "values": {"host_band_gap_eV": 5.31, "stable_charges": [1, -1], "further_charges_may_be_stable": true, "transition_levels": [{"charges": "+1/-1", "above_valence_band_eV": 4.11, "below_conduction_band_eV": 1.19}]}, "structure": {"cell": {"a": 6.856, "b": 6.871, "c": 3.238}, "sites": [["Hf", "2a", 0, 0, 0], ["Zr", "2c", 0.5, 0, 0.5], ["O", "4g", 0.3043, 0, 0], ["O", "4j", 0, 0.1935, 0.5]], "relaxed_in": "r²SCAN", "starting_structure": "a calculated one from the Materials Project"}, "ground_state": {"method": "r²SCAN", "program": "our DFT code", "energy_above_hull_meV_per_atom": 52, "magnetic_order": "none"}, "notes_on_the_results": {"notes": ["VASP then relaxed the perfect cell and six of the defect's structures in HSE06, on the same lattice. The perfect cell's atoms moved by up to 0.01 Å, which gained 0.01 eV, and the defect's structures were given the same moves beforehand. The valence-band top is the perfect cell's highest level, moved by r²SCAN's step from its k-point to the true top. The gap of 5.31 eV is HSE06's by our DFT code on r²SCAN's structure, plus the 0.01 eV by which relaxing widened it at the cell's k-point. These values leave out spin–orbit coupling, which hardly changes the ground state's gap.", "With r²SCAN, VASP also relaxed the states that are stable or nearly so in a larger supercell, of 144 atoms whose images lie 13.7 Å apart, and corrected them likewise. That changed their energies by −0.01 eV at +1, −0.01 eV at 0, −0.03 eV at −1, −0.06 eV at −2 and +0.15 eV at −3. HSE06 wasn't run in that cell, and its energies at those charges are given the same changes. A still larger cell might move a level by up to as much again, either way.", "As the Fermi level rises through the gap, the defect's charge seems to go from +1 to −1, then −2. (+1/−1) lies 4.11 eV above the valence-band top and 1.19 eV below the conduction-band bottom. It takes more than one electron at once (negative U), and there the charge 0 lies 1.01 eV higher. (−1/−2) isn't settled, and came out 5.06 eV above the valence-band top and 0.25 eV below the conduction-band bottom.", "Counting from the valence-band top, the study from r²SCAN's energies, in HSE06's gap of 5.30 eV on r²SCAN's structure, has (+1/−1) at 3.96 eV; (−1/−2) at 4.91 eV; (−2/−3) at 5.23 eV. Not all of that study's levels are settled.", "At a charge of +1, it has 1 O at 0.98 Å. At a charge of −1, it has 1 Hf at 1.92 Å, 2 Zr at 2.04 Å and 4 O at 2.07 to 2.32 Å. At a charge of −2, with one unpaired electron and 82% of the atoms' spin on two Zr, it has 1 Hf at 1.93 Å, 2 Zr at 2.04 to 2.08 Å and 3 O at 2.13 Å.", "At a charge of −3 it can rearrange, but the best such structure that was found misses being stable by 0.08 eV where it comes nearest: it has 2 Hf at 2.04 to 2.42 Å, 4 O at 2.19 to 2.44 Å and 2 Zr at 2.22 to 2.35 Å, and one O atom has moved 1.0 Å away from it.", "The defect's own relaxation in HSE06 gained 0.01 eV at +1, 0.01 eV at 0, 0.01 eV at −1, 0.02 eV at −2 and 0.02 eV at −3.", "From H₂ gas at 1000 K and 1 bar, whatever else that would form, H⁺ costs −2.09 eV with the Fermi level at the valence-band top.", "The following capture's numbers are only for information, and aren't settled, since one of its two states isn't counted as stable. At a charge of −2 the defect can capture a hole from the valence-band top, which frees 5.06 eV. The atoms then move, by 1.7 amu^½ Å in mass-weighted distance, and give 0.89 eV to phonons, so the emission peaks at 4.17 eV. Of that relaxation, 0.35 eV is the correction for the cell's size, mostly for the ions' polarisation beyond it. The motion and its forces are only those within the cell. By the forces that set off that motion, the phonons' mean energy is 83 meV, and so the Huang–Rhys factor is 11. That makes the band 0.64 eV wide at half its height in the cold, and 0.67 eV at 300 K. The two states' parabolas cross 4.9 eV up, which is the classical barrier to capture without light. Any error in HSE06's gap passes into these energies.", "That near the conduction-band bottom, and at so high a charge, (−1/−2) may not lie in the gap at all, given the error of the correction for the cell's size.", "HSE06 often makes so wide a gap too narrow, by a few tenths of an eV or, in the widest, by over 2 eV, so levels may lie further from one edge or both than is given, and one just inside the true gap may be missed.", "The remaining notes are on the crystal's structure and ground state.", "Another structure of this formula, one from the Materials Project in space group I4_1md, lies 15 meV per atom below the crystal."]}, "run_times": {"this_property": ["Our DFT code, r²SCAN single point (6 atoms, 128 k-points): 6 s on 4 vCPUs (AMD EPYC).", "Our DFT code, HSE06 single point (6 atoms, 64 k-points): 6 s on 16 vCPUs (AMD EPYC).", "Our DFT code, r²SCAN single point with band energies (6 atoms, 216 k-points, bands at 4 k-points): 4 s on 4 vCPUs (AMD EPYC).", "Our DFT code, r²SCAN DFPT Γ-point phonons, permittivity and Born charges with their ground state (6 atoms, 128 k-points, 128-point k-mesh for the density and further k-points of its own for the field's response): 28 s on 4 vCPUs (AMD EPYC).", "pydefect, finite-size charge corrections, 46 runs: 2 to 3 s each on 4 vCPUs, summing to 1.7 min.", "Its runs, timed or not, include those on the perfect crystal, and the semilocal search for the defect's structures."]}}